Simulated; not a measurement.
{"formula": "GeS2", "space_group": "I-42d", "property": "point defect", "of": {"defect": "P on S's site"}, "method": {"name": "HSE06 supercell at one k-point, with the atoms held where r²SCAN left them after a search in PBEsol, and corrected for its size", "program": "VASP 6.6.1, with our DFT code for the band gap and the permittivities, and pydefect 0.10.1 for the correction", "known_error": "Only two deep acceptors' levels were checked, which were 0.06 and 0.13 eV deeper than measured."}, "notes": ["Charges from +3 to −1 were calculated, in a supercell of 48 atoms whose images lie 11.4 Å apart. There, at one mean-value k-point, away from Γ, VASP relaxed 14 defect structures with PBEsol, and then, with r²SCAN, the best at each charge that the defect held. A relaxation stops, often at its first step in the second functional, once it is predicted to gain under 4 meV more in the first or 8 meV in the second, and that gain is counted. One that runs out of steps may have up to 50 meV left. The size correction (after Kumagai and Oba) uses a static permittivity of 7.5 to 9.0 by axis.", "Only the nearest neighbours are listed, so longer bonds may be left out.", "The remaining notes are on the crystal's structure and ground state.", "The measured crystal that matches it was made under high pressure, and may be only metastable at normal pressure.", "A real form can lie above another if it is made at high pressure or temperature. DFT can also misrank two forms, as r²SCAN puts rutile above anatase, and hcp Co above bcc.", "The gap in r²SCAN is typically 20 to 30% too narrow, by our tests."], "caution": "Some of these results are doubtful; see the notes after them.", "structure": {"cell": {"a": 5.676, "c": 9.018}, "sites": [["Ge", "4a", 0, 0, 0], ["S", "8d", 0.2283, 0.25, 0.125]], "relaxed_in": "r²SCAN", "starting_structure": "a measured one from the Crystallography Open Database"}, "values": {"host_band_gap_eV": 3.7, "stable_charges": [3, 1, 0, -1], "transition_levels": [{"charges": "+3/+1", "above_valence_band_eV": 0.41, "below_conduction_band_eV": 3.29}, {"charges": "+1/0", "above_valence_band_eV": 0.78, "below_conduction_band_eV": 2.92}, {"charges": "0/-1", "above_valence_band_eV": 1.92, "below_conduction_band_eV": 1.78}]}, "ground_state": {"method": "r²SCAN", "program": "our DFT code", "energy_above_hull_meV_per_atom": 7, "magnetic_order": "none"}, "notes_on_the_results": {"notes": ["VASP then ran HSE06 on five of the defect's structures and on the perfect cell, with the atoms held. Those are the states that were stable in r²SCAN or might become so, and the hybrid hasn't tested any other charge. The valence-band top is the perfect cell's highest level, moved by r²SCAN's step from its k-point to the true top, and the gap of 3.7 eV is HSE06's by our DFT code.", "As the Fermi level rises through the gap, the defect's charge goes from +3 to +1, then 0, then −1. (+3/+1) lies 0.41 eV above the valence-band top and 3.29 eV below the conduction-band bottom. It takes more than one electron at once (negative U), and there the charge +2 lies 0.81 eV higher. (+1/0) lies 0.78 eV above the valence-band top and 2.92 eV below the conduction-band bottom. (0/−1) lies 1.92 eV above the valence-band top and 1.78 eV below the conduction-band bottom.", "Counting from the valence-band top, the study from r²SCAN's energies, in the same gap, has (+3/+1) at 0.36 eV; (+1/0) at 0.72 eV; (0/−1) at 1.91 eV.", "At a charge of −1, it has 2 Ge at 2.23 Å, where S had 2 Ge at 2.23 Å. At a charge of 0, with one unpaired electron and 76% of the atoms' spin on one P, it has 2 Ge at 2.32 Å, where S had 2 Ge at 2.23 Å. At a charge of +1, it has 1 S at 2.21 Å and 2 Ge at 2.38 to 2.55 Å, where S had 2 Ge at 2.23 Å, and lies 0.7 Å off the site, and one S atom has moved 1.2 Å towards the defect's site. At a charge of +3, it has 2 S at 2.19 to 2.22 Å and 1 Ge at 2.35 Å, where S had 2 Ge at 2.23 Å (of which 1 Ge is now 4.23 Å away), and lies 1.6 Å off the site, and one Ge atom has moved 0.8 Å away from the defect's site.", "At a charge of +3 at least one starting structure didn't settle, or rearranged the whole cell, and is left out.", "HSE06 often makes so wide a gap too narrow, by a few tenths of an eV or, in the widest, by over 2 eV, so levels may lie further from one edge or both than is given, and one just inside the true gap may be missed.", "The remaining notes are on the crystal's structure and ground state.", "Its volume ends 6% larger than in the measured structure from which it began, which is beyond the usual error.", "The crystal lies 7 meV per atom above another structure of this formula, a measured one (COD 2106673) in space group P2_1/c, whose strongest bonds, judged by their lengths, form layers."]}, "run_times": {"this_property": ["Our DFT code, r²SCAN single point (6 atoms, 75 k-points): 5 s on 4 vCPUs (AMD EPYC).", "Our DFT code, HSE06 single point with band energies (6 atoms, 75 k-points, bands at 7 k-points): 40 s on 16 vCPUs (AMD EPYC).", "Our DFT code, r²SCAN single point with band energies (6 atoms, 5×5×5 k-mesh, bands at 4 k-points): 6 s on 4 vCPUs (AMD EPYC).", "Our DFT code, r²SCAN DFPT Γ-point phonons, permittivity and Born charges with their ground state (6 atoms, 75 k-points, further k-points of its own for the field's response): 14 s on 16 vCPUs (AMD EPYC).", "pydefect, finite-size charge corrections, 19 runs: 1 to 3 s each on 4 vCPUs (AMD EPYC), summing to 38 s.", "Its runs, timed or not, include those on the perfect crystal, and the semilocal search for the defect's structures."]}}